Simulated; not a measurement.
{"formula": "Sc3RhAl3Ge2", "space_group": "P-62m", "property": "electric field gradients and quadrupole couplings", "method": {"name": "r²SCAN", "program": "dft", "known_error": "In our tests on 74 crystals, 83 quadrupole couplings of various elements lay typically 10% from the measured ones, and within 25% four times in five, though small ones can be far off."}, "notes": ["The gradients are for atoms at rest. Vzz is the tensor's principal value of largest size. A coupling is the size of eQVzz/h, for the isotope's tabulated quadrupole moment Q (Stone, IAEA, INDC(NDS)-0833, 2021)."], "caution": "Some of these results are doubtful; see the notes after them.", "structure": {"cell": {"a": 6.657, "c": 4.064}, "sites": [["Sc", "3f", 0.415, 0, 0], ["Rh", "1a", 0, 0, 0], ["Al", "3g", 0.7635, 0, 0.5], ["Ge", "2d", "1/3", "2/3", 0.5]], "relaxed_in": "r²SCAN", "starting_structure": "a calculated one from the Open Quantum Materials Database"}, "values": {"sites": {"Sc": {"Vzz_1e21_V_per_m2": 1.31, "asymmetry": 0.91, "isotope": "45Sc", "quadrupole_coupling_size_MHz": 6.97, "highest_NQR_line_MHz": 1.36}, "Rh": {"Vzz_1e21_V_per_m2": 1.58, "asymmetry": 0.0}, "Al": {"Vzz_1e21_V_per_m2": -2.6, "asymmetry": 0.51, "Vzz_axis": "along c", "isotope": "27Al", "quadrupole_coupling_size_MHz": 9.23, "highest_NQR_line_MHz": 2.65}, "Ge": {"Vzz_1e21_V_per_m2": -5.72, "asymmetry": 0.0, "isotope": "73Ge", "quadrupole_coupling_size_MHz": 27.1, "highest_NQR_line_MHz": 4.52}}}, "ground_state": {"method": "r²SCAN", "program": "dft", "energy_above_hull_meV_per_atom": 0, "magnetic_order": "none"}, "notes_on_the_results": {"notes": ["By Löwdin's projections, Al's p orbital along the axis of Vzz holds 0.97 electrons, and the two across it 0.70 each on average. These counts move charge from anions to cations, so they compare only between sites with like neighbours, and to about 0.03 electron. In our tests such counts followed large changes of a gradient, but not always those of about 10%.", "At Sc, Rh and Ge, a coarser mesh of k-points may change the gradient by up to a quarter, or by 0.04 × 10²¹ V/m² where it is small.", "Where the asymmetry is near 1, Vzz's sign and axis say little."]}, "run_times": {"this_property": ["r²SCAN single point with electric field gradients (9 atoms, 2,940 k-points): 15 s on 16 vCPUs (AMD EPYC).", "r²SCAN single point with electric field gradients (9 atoms, 1,600 k-points): 34 s on 4 vCPUs (AMD EPYC).", "r²SCAN single point (9 atoms, 768 k-points): 24 s on 4 vCPUs (AMD EPYC).", "Together these used 7.9 vCPU-minutes."]}}